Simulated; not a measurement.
{"material": "amorphous Al₀.₆Ti₀.₄O₁.₂₄N₀.₃₁ on GaN", "family": "amorphous insulators on GaN and silicon carbide", "design": {"channel": "GaN", "host": "Al", "guest": "Ti", "share": 0.4, "nitrogen": 0.2}, "what": "one periodic stack of amorphous Al₀.₆Ti₀.₄O₁.₂₄N₀.₃₁ and GaN(0001), with two interfaces", "formula": "Al30Ga120Ti20H18N138O67", "method": "Quenched from the melt with the learned potential PET-MAD, and partly relaxed in r²SCAN with the channel's inner planes held. The barriers use this stack's line-up, HSE06 edges for the channel, and dielectric-dependent PBE0 edges for the vibrating glass. The channel is two mirrored halves, whose backs are capped with hydrogen and face each other across a gap.", "check_against_measurements": {"summary": "Barriers for holes were compared with 18 photoemission values from three groups, mostly of simple oxides on GaN. A change of insulator within one group's values was 0.63 eV off, against 1.03 eV for predicting no change, but among the metal oxides alone it was hardly better than predicting no change. Barriers for electrons failed the same check (1.6 eV off, no better than no change), and oxynitrides, the interface's own dipole and the other properties are unchecked.", "properties": {"barrier for holes": {"bar": "missed, with an error in a change of 0.63 eV, where 0.5 was allowed and predicting no change gives 1.03", "least_change_taken_as_resolved": "0.65 eV"}}, "failed": {"barrier for electrons": "an error in a change of 1.63 eV, against a bar of 0.50 and 1.60 for predicting no change"}}, "known_limit": "Against 12 measured cases on GaN and SiC, ten of this method's conduction edges were within about 0.8 eV, as often high as low. MgO's was about 3 eV too low, and that of an oxide of Al and Ti 1.5 eV too high. So a change in the barrier for electrons between insulators was no better than predicting none.", "caveats": ["By our own rule, a cell is partly crystallised if its cations' strongest Bragg peak is over half a perfect crystal's. Glassy ones have 0.15 to 0.4 of it, and some lie between.", "The hybrid's gaps of these glasses can miss those of real films by about 2 eV either way. Silica's is 9.9 eV against a measured 8.9 (Afanas'ev and Stesmans, 2000), and MgO's barriers on GaN are 2.3 eV for holes and 0.1 for electrons, against a measured 1.2 and 2.8 (Supardan and colleagues, 2019)."], "why_null": "On GaN, this method put the conduction edge about 3 eV too low for MgO, and 1.5 eV too high for an oxide of Al and Ti, so it gives no barrier for electrons for insulators like those.", "against_photoemission": "This very pair wasn't compared. In the check's Al₀.₆₄Ti₀.₃₆O₁.₆₈ on GaN, the insulator's conduction edge over the channel's valence edge is 1.55 eV above one group's measured value, and the barrier for holes is 0.66 eV above one group's measured value. Nitrogen moves the valence edge, and this design may miss by another amount.", "quench_ps": 13.8, "partly_crystallised": false, "strongest_bragg_peak_of_the_cations": 0.371, "barriers_ev": {"electrons": null, "holes": 0.196}, "r2scan_gap_at_one_k_point_ev": 1.272, "largest_force_left_ev_angstrom": 0.131, "structure_from_learned_potential": {"lattice_angstrom": [[9.567, 5.524, 0.0], [-9.567, 5.524, 0.0], [0.0, 0.0, 45.687]], "sites_fractional": [["Ga", 0.0011, 0.5001, 0.6125], ["Ga", 0.1652, 0.8308, 0.6127], ["Ga", 0.0078, 0.0021, 0.6156], ["Ga", 0.1677, 0.3315, 0.6118], ["Ga", 0.3382, 0.6705, 0.6141], ["Ga", 0.3369, 0.1681, 0.613], ["Ga", 0.4971, 0.5015, 0.6138], ["Ga", 0.6702, 0.8338, 0.6142], ["Ga", 0.5054, 0.0025, 0.6136], ["Ga", 0.6727, 0.3319, 0.6132], ["Ga", 0.8279, 0.665, 0.615], ["Ga", 0.8369, 0.165, 0.6146], ["N", 0.1693, 0.6663, 0.5996], ["N", 0.3348, 0.9972, 0.6004], ["N", 0.1681, 0.1659, 0.5989], ["N", 0.3316, 0.5017, 0.5995], ["N", 0.5041, 0.8342, 0.6001], ["N", 0.5063, 0.3374, 0.6007], ["N", 0.6651, 0.6658, 0.6], ["N", 0.8386, 0.9994, 0.6005], ["N", 0.6713, 0.1646, 0.5988], ["N", 0.8366, 0.5043, 0.6003], ["N", 0.9981, 0.8312, 0.6003], ["N", 0.9993, 0.3325, 0.5999], ["Ga", 0.1674, 0.6667, 0.557], ["Ga", 0.3337, 0.9995, 0.5573], ["Ga", 0.1661, 0.1657, 0.5568], ["Ga", 0.3333, 0.5006, 0.5569], ["Ga", 0.5008, 0.8335, 0.5574], ["Ga", 0.5011, 0.3342, 0.5575], ["Ga", 0.6667, 0.6668, 0.5573], ["Ga", 0.8343, 1.0, 0.5578], ["Ga", 0.6676, 0.1661, 0.5568], ["Ga", 0.8338, 0.5012, 0.5573], ["Ga", 0.9992, 0.8331, 0.5576], ["Ga", 0.9993, 0.3326, 0.557], ["N", 0.0, 0.5, 0.5433], ["N", 0.1667, 0.8333, 0.5433], ["N", 0.0, 0.0, 0.5433], ["N", 0.1667, 0.3333, 0.5433], ["N", 0.3333, 0.6667, 0.5433], ["N", 0.3333, 0.1667, 0.5433], ["N", 0.5, 0.5, 0.5433], ["N", 0.6667, 0.8333, 0.5433], ["N", 0.5, 0.0, 0.5433], ["N", 0.6667, 0.3333, 0.5433], ["N", 0.8333, 0.6667, 0.5433], ["N", 0.8333, 0.1667, 0.5433], ["Ga", 0.0, 0.5, 0.5004], ["Ga", 0.1667, 0.8333, 0.5004], ["Ga", 0.0, 0.0, 0.5004], ["Ga", 0.1667, 0.3333, 0.5004], ["Ga", 0.3333, 0.6667, 0.5004], ["Ga", 0.3333, 0.1667, 0.5004], ["Ga", 0.5, 0.5, 0.5004], ["Ga", 0.6667, 0.8333, 0.5004], ["Ga", 0.5, 0.0, 0.5004], ["Ga", 0.6667, 0.3333, 0.5004], ["Ga", 0.8333, 0.6667, 0.5004], ["Ga", 0.8333, 0.1667, 0.5004], ["N", 0.1667, 0.6667, 0.4864], ["N", 0.3333, 1.0, 0.4864], ["N", 0.1667, 0.1667, 0.4864], ["N", 0.3333, 0.5, 0.4864], ["N", 0.5, 0.8333, 0.4864], ["N", 0.5, 0.3333, 0.4864], ["N", 0.6667, 0.6667, 0.4864], ["N", 0.8333, 1.0, 0.4864], ["N", 0.6667, 0.1667, 0.4864], ["N", 0.8333, 0.5, 0.4864], ["N", 0.0, 0.8333, 0.4864], ["N", 1.0, 0.3333, 0.4864], ["Ga", 0.1667, 0.6667, 0.4436], ["Ga", 0.3333, 1.0, 0.4436], ["Ga", 0.1667, 0.1667, 0.4436], ["Ga", 0.3333, 0.5, 0.4436], ["Ga", 0.5, 0.8333, 0.4436], ["Ga", 0.5, 0.3333, 0.4436], ["Ga", 0.6667, 0.6667, 0.4436], ["Ga", 0.8333, 1.0, 0.4436], ["Ga", 0.6667, 0.1667, 0.4436], ["Ga", 0.8333, 0.5, 0.4436], ["Ga", 0.0, 0.8333, 0.4436], ["Ga", 1.0, 0.3333, 0.4436], ["N", 0.0, 0.5, 0.4296], ["N", 0.1667, 0.8333, 0.4296], ["N", 0.0, 0.0, 0.4296], ["N", 0.1667, 0.3333, 0.4296], ["N", 0.3333, 0.6667, 0.4296], ["N", 0.3333, 0.1667, 0.4296], ["N", 0.5, 0.5, 0.4296], ["N", 0.6667, 0.8333, 0.4296], ["N", 0.5, 0.0, 0.4296], ["N", 0.6667, 0.3333, 0.4296], ["N", 0.8333, 0.6667, 0.4296], ["N", 0.8333, 0.1667, 0.4296], ["Ga", 0.0, 0.5, 0.3867], ["Ga", 0.1667, 0.8333, 0.3867], ["Ga", 0.0, 0.0, 0.3867], ["Ga", 0.1667, 0.3333, 0.3867], ["Ga", 0.3333, 0.6667, 0.3867], ["Ga", 0.3333, 0.1667, 0.3867], ["Ga", 0.5, 0.5, 0.3867], ["Ga", 0.6667, 0.8333, 0.3867], ["Ga", 0.5, 0.0, 0.3867], ["Ga", 0.6667, 0.3333, 0.3867], ["Ga", 0.8333, 0.6667, 0.3867], ["Ga", 0.8333, 0.1667, 0.3867], ["N", 0.1667, 0.6667, 0.3727], ["N", 0.3333, 1.0, 0.3727], ["N", 0.1667, 0.1667, 0.3727], ["N", 0.3333, 0.5, 0.3727], ["N", 0.5, 0.8333, 0.3727], ["N", 0.5, 0.3333, 0.3727], ["N", 0.6667, 0.6667, 0.3727], ["N", 0.8333, 1.0, 0.3727], ["N", 0.6667, 0.1667, 0.3727], ["N", 0.8333, 0.5, 0.3727], ["N", 0.0, 0.8333, 0.3727], ["N", 1.0, 0.3333, 0.3727], ["H", 0.3333, 1.0, 0.3504], ["H", 0.1667, 0.1667, 0.3504], ["H", 0.3333, 0.5, 0.3504], ["H", 0.5, 0.8333, 0.3504], ["H", 0.6667, 0.6667, 0.3504], ["H", 0.6667, 0.1667, 0.3504], ["H", 0.8333, 0.5, 0.3504], ["H", 0.0, 0.8333, 0.3504], ["H", 1.0, 0.3333, 0.3504], ["Ga", 0.9953, 0.4992, 0.0029], ["Ga", 0.1689, 0.8326, 0.9991], ["Ga", 0.999, 0.003, 0.9997], ["Ga", 0.1564, 0.3292, 0.0009], ["Ga", 0.3329, 0.6675, 0.998], ["Ga", 0.3305, 0.1637, 0.0017], ["Ga", 0.4937, 0.4934, 0.0011], ["Ga", 0.667, 0.8322, 0.9967], ["Ga", 0.4997, 0.0013, 0.0022], ["Ga", 0.6645, 0.3285, 0.0046], ["Ga", 0.8303, 0.665, 0.0008], ["Ga", 0.8308, 0.1651, 0.9981], ["N", 0.1665, 0.6654, 0.0137], ["N", 0.3313, 0.9976, 0.0151], ["N", 0.1666, 0.1686, 0.0144], ["N", 0.3284, 0.4984, 0.0133], ["N", 0.5004, 0.8317, 0.013], ["N", 0.4976, 0.3312, 0.0154], ["N", 0.6612, 0.6645, 0.013], ["N", 0.8276, 0.9975, 0.0136], ["N", 0.6669, 0.1636, 0.0155], ["N", 0.8291, 0.4999, 0.0159], ["N", 0.0001, 0.8332, 0.0125], ["N", 0.9929, 0.3299, 0.015], ["Ga", 0.1677, 0.6672, 0.0566], ["Ga", 0.333, 0.9994, 0.0574], ["Ga", 0.1666, 0.167, 0.0571], ["Ga", 0.3324, 0.5002, 0.0565], ["Ga", 0.5006, 0.8325, 0.0562], ["Ga", 0.4993, 0.3332, 0.0578], ["Ga", 0.6659, 0.6672, 0.0564], ["Ga", 0.8319, 0.9995, 0.0562], ["Ga", 0.6675, 0.1657, 0.0577], ["Ga", 0.8332, 0.5006, 0.058], ["Ga", 0.0007, 0.8338, 0.0562], ["Ga", 0.9986, 0.332, 0.0573], ["N", 0.0, 0.5, 0.0709], ["N", 0.1667, 0.8333, 0.0709], ["N", 0.0, 0.0, 0.0709], ["N", 0.1667, 0.3333, 0.0709], ["N", 0.3333, 0.6667, 0.0709], ["N", 0.3333, 0.1667, 0.0709], ["N", 0.5, 0.5, 0.0709], ["N", 0.6667, 0.8333, 0.0709], ["N", 0.5, 0.0, 0.0709], ["N", 0.6667, 0.3333, 0.0709], ["N", 0.8333, 0.6667, 0.0709], ["N", 0.8333, 0.1667, 0.0709], ["Ga", 0.0, 0.5, 0.1137], ["Ga", 0.1667, 0.8333, 0.1137], ["Ga", 0.0, 0.0, 0.1137], ["Ga", 0.1667, 0.3333, 0.1137], ["Ga", 0.3333, 0.6667, 0.1137], ["Ga", 0.3333, 0.1667, 0.1137], ["Ga", 0.5, 0.5, 0.1137], ["Ga", 0.6667, 0.8333, 0.1137], ["Ga", 0.5, 0.0, 0.1137], ["Ga", 0.6667, 0.3333, 0.1137], ["Ga", 0.8333, 0.6667, 0.1137], ["Ga", 0.8333, 0.1667, 0.1137], ["N", 0.1667, 0.6667, 0.1277], ["N", 0.3333, 1.0, 0.1277], ["N", 0.1667, 0.1667, 0.1277], ["N", 0.3333, 0.5, 0.1277], ["N", 0.5, 0.8333, 0.1277], ["N", 0.5, 0.3333, 0.1277], ["N", 0.6667, 0.6667, 0.1277], ["N", 0.8333, 1.0, 0.1277], ["N", 0.6667, 0.1667, 0.1277], ["N", 0.8333, 0.5, 0.1277], ["N", 0.0, 0.8333, 0.1277], ["N", 1.0, 0.3333, 0.1277], ["Ga", 0.1667, 0.6667, 0.1705], ["Ga", 0.3333, 1.0, 0.1705], ["Ga", 0.1667, 0.1667, 0.1705], ["Ga", 0.3333, 0.5, 0.1705], ["Ga", 0.5, 0.8333, 0.1705], ["Ga", 0.5, 0.3333, 0.1705], ["Ga", 0.6667, 0.6667, 0.1705], ["Ga", 0.8333, 1.0, 0.1705], ["Ga", 0.6667, 0.1667, 0.1705], ["Ga", 0.8333, 0.5, 0.1705], ["Ga", 0.0, 0.8333, 0.1705], ["Ga", 1.0, 0.3333, 0.1705], ["N", 0.0, 0.5, 0.1846], ["N", 0.1667, 0.8333, 0.1846], ["N", 0.0, 0.0, 0.1846], ["N", 0.1667, 0.3333, 0.1846], ["N", 0.3333, 0.6667, 0.1846], ["N", 0.3333, 0.1667, 0.1846], ["N", 0.5, 0.5, 0.1846], ["N", 0.6667, 0.8333, 0.1846], ["N", 0.5, 0.0, 0.1846], ["N", 0.6667, 0.3333, 0.1846], ["N", 0.8333, 0.6667, 0.1846], ["N", 0.8333, 0.1667, 0.1846], ["Ga", 0.0, 0.5, 0.2274], ["Ga", 0.1667, 0.8333, 0.2274], ["Ga", 0.0, 0.0, 0.2274], ["Ga", 0.1667, 0.3333, 0.2274], ["Ga", 0.3333, 0.6667, 0.2274], ["Ga", 0.3333, 0.1667, 0.2274], ["Ga", 0.5, 0.5, 0.2274], ["Ga", 0.6667, 0.8333, 0.2274], ["Ga", 0.5, 0.0, 0.2274], ["Ga", 0.6667, 0.3333, 0.2274], ["Ga", 0.8333, 0.6667, 0.2274], ["Ga", 0.8333, 0.1667, 0.2274], ["N", 0.1667, 0.6667, 0.2414], ["N", 0.3333, 1.0, 0.2414], ["N", 0.1667, 0.1667, 0.2414], ["N", 0.3333, 0.5, 0.2414], ["N", 0.5, 0.8333, 0.2414], ["N", 0.5, 0.3333, 0.2414], ["N", 0.6667, 0.6667, 0.2414], ["N", 0.8333, 1.0, 0.2414], ["N", 0.6667, 0.1667, 0.2414], ["N", 0.8333, 0.5, 0.2414], ["N", 0.0, 0.8333, 0.2414], ["N", 1.0, 0.3333, 0.2414], ["H", 0.3333, 1.0, 0.2637], ["H", 0.1667, 0.1667, 0.2637], ["H", 0.3333, 0.5, 0.2637], ["H", 0.5, 0.8333, 0.2637], ["H", 0.6667, 0.6667, 0.2637], ["H", 0.6667, 0.1667, 0.2637], ["H", 0.8333, 0.5, 0.2637], ["H", 0.0, 0.8333, 0.2637], ["H", 1.0, 0.3333, 0.2637], ["N", 0.4711, 0.298, 0.7492], ["N", 0.1757, 0.4517, 0.7003], ["O", 0.6474, 0.4623, 0.9238], ["O", 0.1131, 0.9828, 0.809], ["Al", 0.3431, 0.0094, 0.9399], ["Al", 0.0487, 0.8616, 0.9031], ["Al", 0.5091, 0.8575, 0.9423], ["O", 0.0334, 0.8308, 0.7055], ["Ti", 0.9024, 0.8156, 0.7346], ["Ti", 0.505, 0.8682, 0.6795], ["Al", 0.8634, 0.2906, 0.74], ["O", 0.2785, 0.0427, 0.7034], ["Al", 0.6257, 0.0278, 0.7767], ["Al", 0.939, 0.6923, 0.8501], ["Al", 0.157, 0.5554, 0.73], ["N", 0.363, 0.3679, 0.8063], ["O", 0.0341, 0.9889, 0.7544], ["Ti", 0.6113, 0.1218, 0.8326], ["N", 0.6343, 0.6502, 0.8924], ["O", 0.3949, 0.8838, 0.7035], ["Al", 0.0821, 0.0245, 0.8448], ["O", 0.6838, 0.8486, 0.6551], ["N", 0.4981, 0.4583, 0.7016], ["Al", 0.7571, 0.9917, 0.727], ["Al", 0.0504, 0.1592, 0.7618], ["Ti", 0.7066, 0.6425, 0.7939], ["Ti", 0.3114, 0.4863, 0.9443], ["O", 0.7731, 0.7816, 0.7688], ["O", 0.5233, 0.3356, 0.8676], ["O", 0.2144, 0.8448, 0.9597], ["Ti", 0.1075, 0.8765, 0.7798], ["O", 0.3154, 0.4332, 0.9086], ["O", 0.2287, 0.9982, 0.9096], ["Al", 0.9798, 0.8059, 0.6687], ["O", 0.8393, 0.3779, 0.9175], ["O", 0.6191, 0.6718, 0.8251], ["Ti", 0.8142, 0.0543, 0.8714], ["O", 0.6192, 0.0023, 0.9127], ["O", 0.8928, 0.1447, 0.7439], ["O", 0.0019, 0.0494, 0.9624], ["Ti", 0.6774, 0.1923, 0.6788], ["Al", 0.5031, 0.3127, 0.9444], ["O", 0.5094, 0.5661, 0.7584], ["O", 0.7297, 0.0913, 0.8081], ["Ti", 0.2382, 0.5062, 0.8804], ["Al", 0.8448, 0.9879, 0.6701], ["O", 0.9701, 0.7242, 0.7572], ["Al", 0.7998, 0.4765, 0.9458], ["O", 0.8455, 0.9255, 0.7072], ["O", 0.5135, 0.0097, 0.9608], ["O", 0.1357, 0.3669, 0.9607], ["O", 0.3299, 0.1731, 0.6516], ["N", 0.9321, 0.4251, 0.8079], ["Al", 0.6045, 0.2939, 0.7729], ["O", 0.0178, 0.2152, 0.7957], ["N", 0.3777, 0.6973, 0.8738], ["O", 0.4637, 0.9333, 0.7955], ["O", 0.4762, 0.5396, 0.6526], ["O", 0.8623, 0.6552, 0.8143], ["Ti", 0.3179, 0.4145, 0.683], ["Ti", 0.9188, 0.5518, 0.7834], ["Al", 0.3915, 0.3257, 0.843], ["N", 0.3514, 0.6754, 0.9554], ["Ti", 0.9475, 0.2661, 0.8239], ["O", 0.1684, 0.3343, 0.6525], ["O", 0.2819, 0.6153, 0.8084], ["O", 0.3638, 0.856, 0.9177], ["O", 0.6884, 0.1984, 0.7573], ["O", 0.6372, 0.892, 0.8637], ["O", 0.8813, 0.1583, 0.6554], ["O", 0.0579, 0.6234, 0.8572], ["O", 0.7407, 0.6476, 0.717], ["O", 0.1215, 0.7871, 0.6533], ["Al", 0.3653, 0.3657, 0.7675], ["O", 0.8121, 0.6748, 0.6564], ["N", 0.0115, 0.9845, 0.658], ["Al", 0.2277, 0.8731, 0.7166], ["O", 0.8, 0.6281, 0.9608], ["O", 0.5636, 0.2248, 0.6988], ["N", 0.7211, 0.4882, 0.7707], ["O", 0.7807, 0.1956, 0.8579], ["N", 0.125, 0.719, 0.7988], ["Al", 0.4967, 0.7089, 0.7424], ["Ti", 0.3738, 0.1228, 0.8804], ["Ti", 0.0258, 0.3536, 0.6748], ["O", 0.955, 0.09, 0.8469], ["Ti", 0.5462, 0.6825, 0.8612], ["O", 0.5314, 0.7236, 0.7038], ["O", 0.6819, 0.0239, 0.6966], ["O", 0.9628, 0.4966, 0.963], ["Ti", 0.6815, 0.1694, 0.9341], ["N", 0.8281, 0.1878, 0.9562], ["O", 0.8917, 0.8456, 0.9224], ["Al", 0.1063, 0.5658, 0.8255], ["O", 0.5776, 0.2299, 0.8096], ["O", 0.9933, 0.4647, 0.7494], ["O", 0.4919, 0.176, 0.9188], ["Ti", 0.4724, 0.8903, 0.8813], ["O", 0.8255, 0.5522, 0.8758], ["N", 0.4533, 0.0228, 0.8595], ["Al", 0.1926, 0.0907, 0.6757], ["N", 0.6721, 0.8341, 0.9523], ["Al", 0.65, 0.4883, 0.8854], ["Al", 0.6061, 0.4948, 0.7374], ["Ti", 0.717, 0.7005, 0.9309], ["O", 0.7299, 0.3156, 0.6497], ["O", 0.5431, 0.0209, 0.6535], ["O", 0.45, 0.4424, 0.9603], ["Ti", 0.6193, 0.6268, 0.6836], ["O", 0.6575, 0.3189, 0.9633], ["O", 0.2564, 0.8933, 0.7559], ["O", 0.1526, 0.6844, 0.7071], ["O", 0.0457, 0.7019, 0.9147], ["O", 0.0421, 0.5067, 0.6536], ["Al", 0.1996, 0.7046, 0.9328], ["N", 0.1238, 0.4139, 0.8449], ["O", 0.8638, 0.302, 0.7008], ["Ti", 0.3029, 0.7719, 0.784], ["O", 0.6163, 0.8968, 0.7519], ["N", 0.259, 0.1565, 0.8581], ["O", 0.8945, 0.0873, 0.9062], ["Al", 0.9763, 0.543, 0.8922], ["O", 0.3585, 0.1585, 0.9622], ["O", 0.3397, 0.7172, 0.6545], ["N", 0.0046, 0.8626, 0.8654], ["O", 0.2508, 0.2412, 0.6986], ["O", 0.2031, 0.3081, 0.7523], ["O", 0.3891, 0.4872, 0.855], ["Al", 0.2866, 0.4656, 0.8212], ["Al", 0.8653, 0.9901, 0.9385], ["Al", 0.1728, 0.6701, 0.6692], ["O", 0.3194, 0.6683, 0.7504], ["Al", 0.9881, 0.3737, 0.9405], ["Al", 0.4108, 0.2257, 0.7119], ["N", 0.119, 0.5124, 0.9123]]}, "structure_after_r2scan": {"lattice_angstrom": [[9.567, 5.524, 0.0], [-9.567, 5.524, 0.0], [0.0, 0.0, 45.687]], "sites_fractional": [["Ga", 0.9999, 0.499, 0.6127], ["Ga", 0.1646, 0.8307, 0.6129], ["Ga", 0.0069, 0.0013, 0.6156], ["Ga", 0.1662, 0.3314, 0.6122], ["Ga", 0.3367, 0.6702, 0.6143], ["Ga", 0.335, 0.1655, 0.6125], ["Ga", 0.4963, 0.5016, 0.6137], ["Ga", 0.6681, 0.8328, 0.6145], ["Ga", 0.5039, 0.0026, 0.6136], ["Ga", 0.6717, 0.3315, 0.6135], ["Ga", 0.8267, 0.6647, 0.6149], ["Ga", 0.835, 0.1635, 0.6149], ["N", 0.1679, 0.6657, 0.5996], ["N", 0.334, 0.9952, 0.5997], ["N", 0.1671, 0.1662, 0.599], ["N", 0.3304, 0.5014, 0.5995], ["N", 0.503, 0.834, 0.6002], ["N", 0.5047, 0.3366, 0.6008], ["N", 0.6641, 0.6658, 0.5998], ["N", 0.8372, 0.9985, 0.6006], ["N", 0.6706, 0.1647, 0.5989], ["N", 0.8356, 0.5037, 0.6003], ["N", 0.9975, 0.8309, 0.6002], ["N", 0.9976, 0.3314, 0.5999], ["Ga", 0.1673, 0.6667, 0.5572], ["Ga", 0.3336, 0.9989, 0.5572], ["Ga", 0.1659, 0.1659, 0.5569], ["Ga", 0.333, 0.5006, 0.5571], ["Ga", 0.5007, 0.8336, 0.5576], ["Ga", 0.5011, 0.3343, 0.5577], ["Ga", 0.6666, 0.6669, 0.5574], ["Ga", 0.8341, 0.9999, 0.5579], ["Ga", 0.6675, 0.1661, 0.557], ["Ga", 0.8337, 0.5012, 0.5575], ["Ga", 0.9992, 0.8332, 0.5576], ["Ga", 0.9991, 0.3325, 0.5572], ["N", 0.0, 0.5, 0.5433], ["N", 0.1667, 0.8333, 0.5433], ["N", 0.0, 0.0, 0.5433], ["N", 0.1667, 0.3333, 0.5433], ["N", 0.3333, 0.6667, 0.5433], ["N", 0.3333, 0.1667, 0.5433], ["N", 0.5, 0.5, 0.5433], ["N", 0.6667, 0.8333, 0.5433], ["N", 0.5, 0.0, 0.5433], ["N", 0.6667, 0.3333, 0.5433], ["N", 0.8333, 0.6667, 0.5433], ["N", 0.8333, 0.1667, 0.5433], ["Ga", 0.0, 0.5, 0.5004], ["Ga", 0.1667, 0.8333, 0.5004], ["Ga", 0.0, 0.0, 0.5004], ["Ga", 0.1667, 0.3333, 0.5004], ["Ga", 0.3333, 0.6667, 0.5004], ["Ga", 0.3333, 0.1667, 0.5004], ["Ga", 0.5, 0.5, 0.5004], ["Ga", 0.6667, 0.8333, 0.5004], ["Ga", 0.5, 0.0, 0.5004], ["Ga", 0.6667, 0.3333, 0.5004], ["Ga", 0.8333, 0.6667, 0.5004], ["Ga", 0.8333, 0.1667, 0.5004], ["N", 0.1667, 0.6667, 0.4864], ["N", 0.3333, 1.0, 0.4864], ["N", 0.1667, 0.1667, 0.4864], ["N", 0.3333, 0.5, 0.4864], ["N", 0.5, 0.8333, 0.4864], ["N", 0.5, 0.3333, 0.4864], ["N", 0.6667, 0.6667, 0.4864], ["N", 0.8333, 1.0, 0.4864], ["N", 0.6667, 0.1667, 0.4864], ["N", 0.8333, 0.5, 0.4864], ["N", 0.0, 0.8333, 0.4864], ["N", 1.0, 0.3333, 0.4864], ["Ga", 0.1667, 0.6667, 0.4436], ["Ga", 0.3333, 1.0, 0.4436], ["Ga", 0.1667, 0.1667, 0.4436], ["Ga", 0.3333, 0.5, 0.4436], ["Ga", 0.5, 0.8333, 0.4436], ["Ga", 0.5, 0.3333, 0.4436], ["Ga", 0.6667, 0.6667, 0.4436], ["Ga", 0.8333, 1.0, 0.4436], ["Ga", 0.6667, 0.1667, 0.4436], ["Ga", 0.8333, 0.5, 0.4436], ["Ga", 0.0, 0.8333, 0.4436], ["Ga", 1.0, 0.3333, 0.4436], ["N", 0.0, 0.5, 0.4296], ["N", 0.1667, 0.8333, 0.4296], ["N", 0.0, 0.0, 0.4296], ["N", 0.1667, 0.3333, 0.4296], ["N", 0.3333, 0.6667, 0.4296], ["N", 0.3333, 0.1667, 0.4296], ["N", 0.5, 0.5, 0.4296], ["N", 0.6667, 0.8333, 0.4296], ["N", 0.5, 0.0, 0.4296], ["N", 0.6667, 0.3333, 0.4296], ["N", 0.8333, 0.6667, 0.4296], ["N", 0.8333, 0.1667, 0.4296], ["Ga", 0.0, 0.5, 0.3867], ["Ga", 0.1667, 0.8333, 0.3867], ["Ga", 0.0, 0.0, 0.3867], ["Ga", 0.1667, 0.3333, 0.3867], ["Ga", 0.3333, 0.6667, 0.3867], ["Ga", 0.3333, 0.1667, 0.3867], ["Ga", 0.5, 0.5, 0.3867], ["Ga", 0.6667, 0.8333, 0.3867], ["Ga", 0.5, 0.0, 0.3867], ["Ga", 0.6667, 0.3333, 0.3867], ["Ga", 0.8333, 0.6667, 0.3867], ["Ga", 0.8333, 0.1667, 0.3867], ["N", 0.1667, 0.6667, 0.3727], ["N", 0.3333, 1.0, 0.3727], ["N", 0.1667, 0.1667, 0.3727], ["N", 0.3333, 0.5, 0.3727], ["N", 0.5, 0.8333, 0.3727], ["N", 0.5, 0.3333, 0.3727], ["N", 0.6667, 0.6667, 0.3727], ["N", 0.8333, 1.0, 0.3727], ["N", 0.6667, 0.1667, 0.3727], ["N", 0.8333, 0.5, 0.3727], ["N", 0.0, 0.8333, 0.3727], ["N", 1.0, 0.3333, 0.3727], ["H", 0.3333, 1.0, 0.3504], ["H", 0.1667, 0.1667, 0.3504], ["H", 0.3333, 0.5, 0.3504], ["H", 0.5, 0.8333, 0.3504], ["H", 0.6667, 0.6667, 0.3504], ["H", 0.6667, 0.1667, 0.3504], ["H", 0.8333, 0.5, 0.3504], ["H", 0.0, 0.8333, 0.3504], ["H", 1.0, 0.3333, 0.3504], ["Ga", 0.9976, 0.5013, 0.0029], ["Ga", 0.1716, 0.8352, 0.9988], ["Ga", 0.001, 0.0054, 0.9998], ["Ga", 0.1587, 0.3316, 0.0008], ["Ga", 0.3359, 0.6705, 0.9977], ["Ga", 0.3328, 0.1657, 0.0015], ["Ga", 0.496, 0.4952, 0.0011], ["Ga", 0.6699, 0.8348, 0.9964], ["Ga", 0.5019, 0.0038, 0.0021], ["Ga", 0.667, 0.3312, 0.0046], ["Ga", 0.8327, 0.6671, 0.0008], ["Ga", 0.8336, 0.1678, 0.9982], ["N", 0.1689, 0.6678, 0.0136], ["N", 0.3336, 0.0, 0.0151], ["N", 0.1692, 0.1711, 0.0144], ["N", 0.3307, 0.5005, 0.0133], ["N", 0.5031, 0.8346, 0.0129], ["N", 0.4998, 0.3331, 0.0154], ["N", 0.6636, 0.6665, 0.0129], ["N", 0.8299, 0.9998, 0.0137], ["N", 0.6691, 0.1661, 0.0155], ["N", 0.8315, 0.5022, 0.016], ["N", 0.0025, 0.8354, 0.0125], ["N", 0.9956, 0.3324, 0.0151], ["Ga", 0.1681, 0.6676, 0.0565], ["Ga", 0.3332, 0.9997, 0.0572], ["Ga", 0.1669, 0.1674, 0.0569], ["Ga", 0.3325, 0.5005, 0.0564], ["Ga", 0.501, 0.8329, 0.056], ["Ga", 0.4994, 0.3333, 0.0577], ["Ga", 0.6662, 0.6676, 0.0563], ["Ga", 0.8319, 0.9998, 0.0561], ["Ga", 0.6677, 0.1659, 0.0576], ["Ga", 0.8334, 0.5009, 0.058], ["Ga", 0.001, 0.8341, 0.0561], ["Ga", 0.9988, 0.3322, 0.0572], ["N", 0.0, 0.5, 0.0709], ["N", 0.1667, 0.8333, 0.0709], ["N", 0.0, 0.0, 0.0709], ["N", 0.1667, 0.3333, 0.0709], ["N", 0.3333, 0.6667, 0.0709], ["N", 0.3333, 0.1667, 0.0709], ["N", 0.5, 0.5, 0.0709], ["N", 0.6667, 0.8333, 0.0709], ["N", 0.5, 0.0, 0.0709], ["N", 0.6667, 0.3333, 0.0709], ["N", 0.8333, 0.6667, 0.0709], ["N", 0.8333, 0.1667, 0.0709], ["Ga", 0.0, 0.5, 0.1137], ["Ga", 0.1667, 0.8333, 0.1137], ["Ga", 0.0, 0.0, 0.1137], ["Ga", 0.1667, 0.3333, 0.1137], ["Ga", 0.3333, 0.6667, 0.1137], ["Ga", 0.3333, 0.1667, 0.1137], ["Ga", 0.5, 0.5, 0.1137], ["Ga", 0.6667, 0.8333, 0.1137], ["Ga", 0.5, 0.0, 0.1137], ["Ga", 0.6667, 0.3333, 0.1137], ["Ga", 0.8333, 0.6667, 0.1137], ["Ga", 0.8333, 0.1667, 0.1137], ["N", 0.1667, 0.6667, 0.1277], ["N", 0.3333, 1.0, 0.1277], ["N", 0.1667, 0.1667, 0.1277], ["N", 0.3333, 0.5, 0.1277], ["N", 0.5, 0.8333, 0.1277], ["N", 0.5, 0.3333, 0.1277], ["N", 0.6667, 0.6667, 0.1277], ["N", 0.8333, 1.0, 0.1277], ["N", 0.6667, 0.1667, 0.1277], ["N", 0.8333, 0.5, 0.1277], ["N", 0.0, 0.8333, 0.1277], ["N", 1.0, 0.3333, 0.1277], ["Ga", 0.1667, 0.6667, 0.1705], ["Ga", 0.3333, 1.0, 0.1705], ["Ga", 0.1667, 0.1667, 0.1705], ["Ga", 0.3333, 0.5, 0.1705], ["Ga", 0.5, 0.8333, 0.1705], ["Ga", 0.5, 0.3333, 0.1705], ["Ga", 0.6667, 0.6667, 0.1705], ["Ga", 0.8333, 1.0, 0.1705], ["Ga", 0.6667, 0.1667, 0.1705], ["Ga", 0.8333, 0.5, 0.1705], ["Ga", 0.0, 0.8333, 0.1705], ["Ga", 1.0, 0.3333, 0.1705], ["N", 0.0, 0.5, 0.1846], ["N", 0.1667, 0.8333, 0.1846], ["N", 0.0, 0.0, 0.1846], ["N", 0.1667, 0.3333, 0.1846], ["N", 0.3333, 0.6667, 0.1846], ["N", 0.3333, 0.1667, 0.1846], ["N", 0.5, 0.5, 0.1846], ["N", 0.6667, 0.8333, 0.1846], ["N", 0.5, 0.0, 0.1846], ["N", 0.6667, 0.3333, 0.1846], ["N", 0.8333, 0.6667, 0.1846], ["N", 0.8333, 0.1667, 0.1846], ["Ga", 0.0, 0.5, 0.2274], ["Ga", 0.1667, 0.8333, 0.2274], ["Ga", 0.0, 0.0, 0.2274], ["Ga", 0.1667, 0.3333, 0.2274], ["Ga", 0.3333, 0.6667, 0.2274], ["Ga", 0.3333, 0.1667, 0.2274], ["Ga", 0.5, 0.5, 0.2274], ["Ga", 0.6667, 0.8333, 0.2274], ["Ga", 0.5, 0.0, 0.2274], ["Ga", 0.6667, 0.3333, 0.2274], ["Ga", 0.8333, 0.6667, 0.2274], ["Ga", 0.8333, 0.1667, 0.2274], ["N", 0.1667, 0.6667, 0.2414], ["N", 0.3333, 1.0, 0.2414], ["N", 0.1667, 0.1667, 0.2414], ["N", 0.3333, 0.5, 0.2414], ["N", 0.5, 0.8333, 0.2414], ["N", 0.5, 0.3333, 0.2414], ["N", 0.6667, 0.6667, 0.2414], ["N", 0.8333, 1.0, 0.2414], ["N", 0.6667, 0.1667, 0.2414], ["N", 0.8333, 0.5, 0.2414], ["N", 0.0, 0.8333, 0.2414], ["N", 1.0, 0.3333, 0.2414], ["H", 0.3333, 1.0, 0.2637], ["H", 0.1667, 0.1667, 0.2637], ["H", 0.3333, 0.5, 0.2637], ["H", 0.5, 0.8333, 0.2637], ["H", 0.6667, 0.6667, 0.2637], ["H", 0.6667, 0.1667, 0.2637], ["H", 0.8333, 0.5, 0.2637], ["H", 0.0, 0.8333, 0.2637], ["H", 1.0, 0.3333, 0.2637], ["N", 0.4682, 0.3004, 0.7487], ["N", 0.1682, 0.4465, 0.7003], ["O", 0.6519, 0.4672, 0.9239], ["O", 0.1195, 0.991, 0.8082], ["Al", 0.3499, 0.0134, 0.9397], ["Al", 0.0541, 0.8665, 0.9027], ["Al", 0.5147, 0.8626, 0.9422], ["O", 0.0228, 0.8235, 0.7056], ["Ti", 0.8949, 0.8132, 0.735], ["Ti", 0.4974, 0.8696, 0.6801], ["Al", 0.8558, 0.2867, 0.7402], ["O", 0.2632, 0.0354, 0.7048], ["Al", 0.6103, 0.0239, 0.7774], ["Al", 0.9432, 0.6954, 0.8496], ["Al", 0.1464, 0.5499, 0.7297], ["N", 0.3731, 0.3802, 0.8064], ["O", 0.0205, 0.9838, 0.7547], ["Ti", 0.6294, 0.1528, 0.8349], ["N", 0.6424, 0.6556, 0.893], ["O", 0.3776, 0.8786, 0.7022], ["Al", 0.0899, 0.0275, 0.8443], ["O", 0.6804, 0.8461, 0.6553], ["N", 0.493, 0.478, 0.7025], ["Al", 0.7472, 0.9889, 0.7272], ["Al", 0.041, 0.1548, 0.7624], ["Ti", 0.6994, 0.6384, 0.7938], ["Ti", 0.3153, 0.4901, 0.9444], ["O", 0.7644, 0.777, 0.769], ["O", 0.5309, 0.3418, 0.8676], ["O", 0.2213, 0.8498, 0.9597], ["Ti", 0.0997, 0.872, 0.7803], ["O", 0.3225, 0.4404, 0.9088], ["O", 0.2346, 0.0039, 0.9095], ["Al", 0.9759, 0.8029, 0.6687], ["O", 0.8451, 0.3834, 0.9176], ["O", 0.6196, 0.678, 0.8257], ["Ti", 0.8269, 0.0621, 0.871], ["O", 0.6266, 0.0076, 0.9136], ["O", 0.8854, 0.1414, 0.7438], ["O", 0.0045, 0.0533, 0.9626], ["Ti", 0.6707, 0.1921, 0.6792], ["Al", 0.5082, 0.317, 0.9445], ["O", 0.5038, 0.5665, 0.7585], ["O", 0.7022, 0.0783, 0.8104], ["Ti", 0.2479, 0.5157, 0.8804], ["Al", 0.8435, 0.9848, 0.6699], ["O", 0.96, 0.7198, 0.7577], ["Al", 0.8051, 0.4813, 0.9457], ["O", 0.835, 0.9232, 0.707], ["O", 0.5179, 0.0142, 0.9609], ["O", 0.1395, 0.3713, 0.9608], ["O", 0.3236, 0.1469, 0.6506], ["N", 0.9343, 0.4289, 0.8093], ["Al", 0.6001, 0.2957, 0.773], ["O", 0.0096, 0.2165, 0.7956], ["N", 0.3859, 0.706, 0.8738], ["O", 0.4417, 0.9276, 0.7918], ["O", 0.4756, 0.5384, 0.6524], ["O", 0.8566, 0.6534, 0.8148], ["Ti", 0.3205, 0.4214, 0.6829], ["Ti", 0.9135, 0.5507, 0.7839], ["Al", 0.4002, 0.3332, 0.8426], ["N", 0.3565, 0.68, 0.9553], ["Ti", 0.9634, 0.2831, 0.8256], ["O", 0.1641, 0.3321, 0.6526], ["O", 0.2834, 0.6211, 0.8077], ["O", 0.3712, 0.8636, 0.9176], ["O", 0.6822, 0.1973, 0.7583], ["O", 0.648, 0.8986, 0.8653], ["O", 0.8741, 0.1528, 0.6557], ["O", 0.0634, 0.6283, 0.8575], ["O", 0.7359, 0.6478, 0.7166], ["O", 0.1177, 0.7848, 0.6532], ["Al", 0.3606, 0.3649, 0.7677], ["O", 0.8094, 0.6755, 0.6559], ["N", 0.0092, 0.983, 0.6581], ["Al", 0.2096, 0.8628, 0.7159], ["O", 0.8057, 0.6326, 0.9608], ["O", 0.5527, 0.2218, 0.6985], ["N", 0.7178, 0.4892, 0.7706], ["O", 0.8044, 0.2123, 0.8582], ["N", 0.1163, 0.7177, 0.7991], ["Al", 0.4898, 0.708, 0.7424], ["Ti", 0.3781, 0.1288, 0.8806], ["Ti", 0.0209, 0.3499, 0.675], ["O", 0.9658, 0.0946, 0.8469], ["Ti", 0.5547, 0.6908, 0.8616], ["O", 0.5295, 0.7343, 0.7041], ["O", 0.6673, 0.0244, 0.6983], ["O", 0.9663, 0.4995, 0.9632], ["Ti", 0.688, 0.1756, 0.9341], ["N", 0.8324, 0.1935, 0.9565], ["O", 0.8972, 0.851, 0.9222], ["Al", 0.1116, 0.574, 0.8253], ["O", 0.5758, 0.241, 0.8101], ["O", 0.9857, 0.4607, 0.75], ["O", 0.499, 0.1815, 0.9191], ["Ti", 0.4855, 0.9015, 0.8814], ["O", 0.8316, 0.5574, 0.876], ["N", 0.4705, 0.0379, 0.8602], ["Al", 0.1909, 0.0892, 0.6753], ["N", 0.678, 0.8398, 0.9523], ["Al", 0.6568, 0.4937, 0.8856], ["Al", 0.6007, 0.497, 0.7372], ["Ti", 0.7226, 0.7043, 0.9308], ["O", 0.7258, 0.3171, 0.6502], ["O", 0.5426, 0.0217, 0.6533], ["O", 0.4543, 0.4463, 0.9605], ["Ti", 0.6191, 0.6385, 0.6836], ["O", 0.6624, 0.3249, 0.9635], ["O", 0.2392, 0.8827, 0.7547], ["O", 0.1389, 0.6753, 0.7065], ["O", 0.0528, 0.7086, 0.9149], ["O", 0.0389, 0.5042, 0.6535], ["Al", 0.2072, 0.7111, 0.9324], ["N", 0.1354, 0.4245, 0.8449], ["O", 0.8572, 0.3, 0.701], ["Ti", 0.292, 0.7672, 0.7817], ["O", 0.6095, 0.8949, 0.7529], ["N", 0.2676, 0.1627, 0.8576], ["O", 0.903, 0.0943, 0.9064], ["Al", 0.9838, 0.5501, 0.8923], ["O", 0.3637, 0.1623, 0.9621], ["O", 0.3361, 0.7143, 0.6545], ["N", 0.012, 0.8661, 0.8649], ["O", 0.2651, 0.247, 0.6964], ["O", 0.1978, 0.2962, 0.7524], ["O", 0.3969, 0.4949, 0.8558], ["Al", 0.2995, 0.4798, 0.8214], ["Al", 0.8704, 0.9936, 0.9381], ["Al", 0.1685, 0.667, 0.6691], ["O", 0.3102, 0.6629, 0.749], ["Al", 0.9931, 0.3787, 0.9404], ["Al", 0.3987, 0.2102, 0.7136], ["N", 0.1255, 0.5182, 0.9124]]}, "definitions": "The barrier for holes is the channel's valence edge less the insulator's, and that for electrons is the insulator's conduction edge less the channel's. By our own rule, the glass's valence edge passes over one filled level for every 20 anions, which in oxides usually puts it 0.2 to 0.7 eV under the highest, and with nitrogen can put it further. Its conduction edge passes over up to as many empty levels that are spread over fewer than ten atoms.", "run_times": ["r²SCAN and HSE06 on the channel's crystal (4 atoms): 11 s on 16 vCPUs (Intel Xeon).", "melt, quench and vibrations of the glass with PET-MAD, 6 runs (115 atoms): 2,244 to 2,670 s each on 4 vCPUs (AMD EPYC).", "r²SCAN relaxation of the glass in the DFT code, 6 runs (115 atoms): 169 to 391 s each on 16 vCPUs (AMD EPYC, Intel Xeon).", "levels of the glass in the DFT code, once with HSE06 and twice with dielectric-dependent PBE0, 6 runs (115 atoms): 301 to 462 s each on 16 vCPUs (AMD EPYC, Intel Xeon).", "melt and quench of the insulator on the channel with PET-MAD, 10 runs (303 atoms): 858 to 2,095 s each on 16 vCPUs (AMD EPYC, Intel Xeon).", "r²SCAN relaxation of the stack in the DFT code, 10 runs (393 atoms): 319 to 737 s each on 16 vCPUs (AMD EPYC, Intel Xeon)."]}